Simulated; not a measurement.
{"formula": "C12H15N3S", "space_group": "P-1", "property": "relaxed structure and formation energy", "method": {"name": "r²SCAN+rVV10", "program": "dft", "known_error": "On molecular and organic crystals with hydrogen in our tests, none with a Hubbard U, it put 14 formation energies 0.1 eV per atom below their measured enthalpies, and made volumes 5% too small, on average. Its competing phases and elements may have used any of our builds. Put on one zero, their energies agreed within 0.13 meV per atom in nine of ten, but about one magnetic run in fifty ended in another state."}, "notes": ["The hull is built from a list of measured and predicted phases of these elements, in the same method. Most of those were relaxed by a learned potential and then loosely by DFT, which in a few left the potential's cell as it was.", "The formation energy leaves out zero-point energy, which matters with so much hydrogen, and in our tests those of compounds rich in N–H bonds lay 0.06 to 0.19 eV per atom below their measured enthalpies.", "The cohesive energy is relative to free atoms, and not to free molecules.", "An organic compound can lie far above the hull and still keep, since its bonds change only over high barriers.", "The groups are judged by their atoms' distances, and leave out bonds to metals.", "A label such as C1 counts that element's sites, in the structure's order.", "The formation energy is relative to graphite, H₂ molecules, N₂ molecules and orthorhombic S₈.", "Our list of phases has no other structure of this formula, so none was compared.", "In a crystal of molecules, the gap in r²SCAN+rVV10 was typically 35 to 45% narrower than by G₀W₀ in our tests."], "values": {"formation_energy_eV_per_atom": -0.037, "energy_above_hull_meV_per_atom": 185, "cohesive_energy_eV_per_atom": 4.72, "band_gap_eV": 2.96, "gap_is_direct": false, "least_direct_gap_eV": 3.0, "density_g_per_cm3": 1.37, "volume_Å3_per_atom": 9.12, "magnetic_order": "none", "covalent_groups_of_non_metals_per_formula_unit": {"C12H15N3S": 1}, "dimensions_of_bonding": 0, "is_polar": false, "nearest_neighbours_Å": {"H–N": 1.02, "C–H": 1.08, "C–N": 1.28, "C–S": 1.69}, "neighbours": {"C1, C2, C3, C9 and C11": "1 H at 1.08 to 1.09 Å and 2 C at 1.39 Å (C–C–C 120°)", "C4, C6, C8 and C12": "2 H at 1.09 to 1.10 Å (106 to 107° apart) and 2 C at 1.50 to 1.54 Å (C–C–C 105 to 106°)", "C5 and C7": "2 C at 1.39 to 1.51 Å and 1 N at 1.28 to 1.42 Å", "C10": "2 N at 1.34 and 1.35 Å (116° apart) and 1 S at 1.69 Å", "H1, H2, H3, H4, H5, H7, H8, H9, H10, H11, H12, H14 and H15": "1 C at 1.08 to 1.10 Å", "H6": "1 N at 1.02 Å, with 1 N to the side at 2.16 Å (N–H···N 105°)", "H13": "1 N at 1.03 Å, facing 1 S at 2.41 Å (N–H···S 172°)", "N1": "1 H at 1.02 Å and 2 C at 1.34 and 1.42 Å (C–N–C 124°)", "N2": "1 C at 1.28 Å and 1 N at 1.38 Å (C–N–N 118°)", "N3": "1 H at 1.03 Å, 1 C at 1.35 Å and 1 N at 1.38 Å (C–N–N 119°)", "S": "1 C at 1.69 Å"}, "lowest_mixture_of_other_formulas": [{"formula": "(NH4)2S", "space_group": "Fm-3m", "share_of_atoms": 0.355, "formation_energy_eV_per_atom": -0.377, "structure_is_from": "OQMD"}, {"formula": "C", "share_of_atoms": 0.355}, {"formula": "CH4", "space_group": "I-43m", "share_of_atoms": 0.161, "formation_energy_eV_per_atom": -0.258, "structure_is_from": "the Materials Project"}, {"formula": "NH3", "space_group": "P2_13", "share_of_atoms": 0.129, "formation_energy_eV_per_atom": -0.365, "structure_is_from": "the Materials Project"}], "energy_above_that_mixture_meV_per_atom": 185}, "structure": {"cell": {"a": 7.176, "b": 7.394, "c": 11.423, "alpha": 93.29, "beta": 105.34, "gamma": 102.77}, "sites": [["C", "2i", 0.0155, 0.272, 0.4683], ["C", "2i", 0.0639, 0.2215, 0.5858], ["C", "2i", 0.0829, 0.8254, 0.3547], ["C", "2i", 0.1312, 0.2527, 0.0164], ["C", "2i", 0.1802, 0.7253, 0.5897], ["C", "2i", 0.1824, 0.225, 0.1526], ["C", "2i", 0.2353, 0.4525, 0.0136], ["C", "2i", 0.2405, 0.4223, 0.2226], ["C", "2i", 0.279, 0.8238, 0.4134], ["C", "2i", 0.3106, 0.7835, 0.8127], ["C", "2i", 0.3278, 0.7736, 0.5311], ["C", "2i", 0.3285, 0.5524, 0.141], ["H", "2i", 0.0297, 0.7668, 0.0231], ["H", "2i", 0.0436, 0.8642, 0.2629], ["H", "2i", 0.0574, 0.1348, 0.175], ["H", "2i", 0.1281, 0.3084, 0.4208], ["H", "2i", 0.1087, 0.4622, 0.2347], ["H", "2i", 0.1691, 0.5311, 0.7174], ["H", "2i", 0.1782, 0.1559, 0.9608], ["H", "2i", 0.215, 0.2137, 0.6305], ["H", "2i", 0.3, 0.6911, 0.1501], ["H", "2i", 0.3069, 0.1586, 0.1755], ["H", "2i", 0.3448, 0.4342, 0.3133], ["H", "2i", 0.3941, 0.8624, 0.3676], ["H", "2i", 0.3973, 0.791, 0.9979], ["H", "2i", 0.4801, 0.773, 0.5783], ["H", "2i", 0.491, 0.5746, 0.1626], ["N", "2i", 0.2267, 0.6665, 0.7083], ["N", "2i", 0.2351, 0.5182, 0.9122], ["N", "2i", 0.3257, 0.7042, 0.9176], ["S", "2i", 0.3935, 0.0162, 0.8165]], "relaxed_in": "r²SCAN+rVV10", "before_relaxation": {"source": "a measured one from the Crystallography Open Database", "space_group": "P-1", "cell": {"a": 7.4, "b": 7.579, "c": 11.466, "alpha": 93.02, "beta": 105.45, "gamma": 104.71}, "sites": [["C", "2i", 0.007, 0.2654, 0.4705], ["C", "2i", 0.0474, 0.2155, 0.5877], ["C", "2i", 0.0971, 0.8248, 0.3557], ["C", "2i", 0.1317, 0.2559, 0.0108], ["C", "2i", 0.178, 0.7262, 0.5878], ["C", "2i", 0.1913, 0.2257, 0.1453], ["C", "2i", 0.235, 0.4552, 0.01], ["C", "2i", 0.2435, 0.416, 0.2171], ["C", "2i", 0.2831, 0.8171, 0.4146], ["C", "2i", 0.3052, 0.7858, 0.8111], ["C", "2i", 0.3249, 0.7674, 0.5318], ["C", "2i", 0.3303, 0.5512, 0.1382], ["H", "2i", 0.0115, 0.7674, 0.0209], ["H", "2i", 0.069, 0.8582, 0.2755], ["H", "2i", 0.082, 0.1399, 0.1656], ["H", "2i", 0.1067, 0.2934, 0.431], ["H", "2i", 0.1258, 0.4424, 0.2306], ["H", "2i", 0.1668, 0.5483, 0.7126], ["H", "2i", 0.1742, 0.1736, 0.9604], ["H", "2i", 0.1751, 0.2094, 0.6286], ["H", "2i", 0.2989, 0.6695, 0.148], ["H", "2i", 0.3049, 0.1748, 0.1635], ["H", "2i", 0.34, 0.4244, 0.2973], ["H", "2i", 0.3827, 0.8458, 0.3751], ["H", "2i", 0.3859, 0.7824, 0.988], ["H", "2i", 0.4527, 0.7619, 0.5729], ["H", "2i", 0.4739, 0.5749, 0.16], ["N", "2i", 0.2179, 0.6693, 0.7076], ["N", "2i", 0.2313, 0.5215, 0.9089], ["N", "2i", 0.3223, 0.7082, 0.916], ["S", "2i", 0.3911, 0.0146, 0.8149]]}}, "measured": ["Measured at 100 K: a = 7.400 Å, b = 7.579 Å, c = 11.466 Å, α = 93.02°, β = 105.45° and γ = 104.71° (Mague et al., Acta crystallographica. Section E, Structure reports online, 2014; COD 2311230). The relaxed volume is 4.8% smaller. In the measured cell, the relaxed fractional coordinates put every atom but H within 0.13 Å of its measured place, and every H within 0.29 Å. A measured place of H is often rough, above all where it was found with X-rays, which hardly see H and put it too near the atom that it is bonded to."], "notes_on_the_results": {"notes": ["DFT reaches this structure both by itself and after a learned potential has taken the relaxation's first steps. No distortion of lower symmetry was looked for, except any that an order of spins or orbitals brings, so the crystal may be unstable against one.", "The strongest bonds, judged by their lengths, form separate C₁₂H₁₅N₃S groups, and the shortest contact between those is H–H at 2.21 Å. Between atoms other than H it is C–S at 3.30 Å.", "No moments survive from a start with parallel spins.", "The band gap is indirect, from the zone-boundary point k = (−0.5, 0.5, 0.5) to the zone-boundary point k = (0, 0.5, 0). The least direct gap lies at the zone-boundary point k = (0, 0.5, 0). Here k is in the reciprocal axes of the conventional cell."]}, "run_times": {"relaxation_and_ground_state": ["The learned potential PET-MAD, first guess at the structure, which DFT may not use (62 atoms): 53 s on 4 vCPUs (AMD EPYC).", "r²SCAN+rVV10 single point, 2 runs (62 atoms, 18 k-points, spin-polarised): 15 to 24 s each on 16 vCPUs (Intel Xeon).", "r²SCAN+rVV10 relaxation, 5 runs (62 atoms): from 7 s (18 k-points, 2 steps) to 27 s (18 k-points, 17 steps) on 16 vCPUs (AMD EPYC), summing to 91 s.", "r²SCAN+rVV10 single point with band energies, 2 runs (62 atoms, 18 k-points): 9 s (bands at 29 k-points) and 19 s (bands at 107 k-points) on 16 vCPUs (AMD EPYC).", "Together these used 46 vCPU-minutes."]}}